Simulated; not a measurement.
{"formula": "C12H8FN2O2V", "space_group": "P-1", "property": "effective masses", "method": {"name": "r²SCAN+rVV10 without spin–orbit coupling or phonons, as the bare bands' conductivity masses, averaged over each edge's carriers at 300 K", "program": "The DFT code and BoltzTraP2 26.3.1"}, "notes": ["A carrier's mass is the harmonic mean over directions.", "The distance to the next band is the least at one k-point, among the states within 0.1 eV of the edge.", "A density-of-states mass gives the effective density of states at 300 K, and can lie under the conductivity mass where a band isn't parabolic.", "Values are capped at 50 mₑ. A heavier mass is only rough, and the interpolation's noise can make it far too light.", "Coordinates of k are in the reciprocal axes of the conventional cell.", "The remaining notes are on the crystal's structure and ground state.", "In a crystal of molecules, the gap in r²SCAN+rVV10 was typically 35 to 45% narrower than by G₀W₀ in our tests."], "structure": {"cell": {"a": 7.756, "b": 8.356, "c": 9.115, "alpha": 113.25, "beta": 102.81, "gamma": 98.71}, "sites": [["N", "2i", 0.1813, 0.1974, 0.3822], ["N", "2i", 0.255, 0.9262, 0.1583], ["H", "2i", 0.1027, 0.4682, 0.7316], ["H", "2i", 0.1087, 0.4345, 0.4471], ["H", "2i", 0.1843, 0.2326, 0.8195], ["H", "2i", 0.2865, 0.9455, 0.746], ["H", "2i", 0.2967, 0.8067, 0.9293], ["H", "2i", 0.3707, 0.6972, 0.5408], ["H", "2i", 0.3902, 0.5565, 0.9758], ["H", "2i", 0.3974, 0.5388, 0.2445], ["V", "2i", 0.1766, 0.1463, 0.1219], ["C", "2i", 0.1406, 0.3539, 0.6497], ["C", "2i", 0.1418, 0.3359, 0.4902], ["C", "2i", 0.1844, 0.2245, 0.6978], ["C", "2i", 0.2221, 0.0687, 0.4274], ["C", "2i", 0.228, 0.0758, 0.5853], ["C", "2i", 0.263, 0.9226, 0.3065], ["C", "2i", 0.281, 0.9366, 0.6231], ["C", "2i", 0.3014, 0.7978, 0.0453], ["C", "2i", 0.3144, 0.7862, 0.3457], ["C", "2i", 0.3241, 0.7984, 0.5082], ["C", "2i", 0.3538, 0.6568, 0.0734], ["C", "2i", 0.3587, 0.6486, 0.222], ["O", "2i", 0.1004, 0.0239, 0.914], ["O", "2i", 0.3888, 0.2512, 0.1692], ["F", "2i", 0.0686, 0.3307, 0.1641]], "relaxed_in": "r²SCAN+rVV10", "starting_structure": "a measured one from the Crystallography Open Database"}, "values": {"electron_mass_mₑ": 7.9, "electron_masses_by_direction_mₑ": {"at 15° from [10−1]": 3.4, "at 6° from [101]": 14, "normal to the ac plane": "over 50"}, "electron_density_of_states_mass_mₑ": 7.9, "effective_density_of_conduction_states_at_300_K_per_cm3": 5.6e+20, "conduction_bottom_at": "Γ", "distance_to_the_next_conduction_band_eV": 0.09, "hole_mass_mₑ": 6.9, "hole_masses_by_direction_mₑ": {"at 5° from a": 3.9, "at 7° from [01−1]": 8.1, "at 22° from [011]": 19}, "hole_density_of_states_mass_mₑ": 6.1, "effective_density_of_valence_states_at_300_K_per_cm3": 3.8e+20, "valence_top_at": "zone-boundary point k = (0.5, 0, −0.5)", "distance_to_the_next_valence_band_eV": 0.08}, "ground_state": {"method": "r²SCAN+rVV10", "program": "dft", "energy_above_hull_meV_per_atom": 202, "magnetic_order": "none"}, "notes_on_the_results": {"notes": ["Electrons, whose edge lies at Γ: 3.44 mₑ at 15° from [10−1], 14.2 at 6° from [101] and 56 normal to the ac plane, with a harmonic mean of 7.92. Their density-of-states mass, with all bands and valleys, is 7.88 mₑ. At the edge's own wavevector, the next band lies 0.32 eV higher. Among the states within 0.1 eV of the edge, that vertical distance falls to about 0.09 eV."], "on_the_method": {"known_error": "We have no test on crystals of molecules or on bands as narrow as its electrons' and holes', whose masses depend strongly on the functional, and whose real carriers often hop as small polarons."}}, "run_times": {"this_property": ["r²SCAN+rVV10 single point with band energies, 5 runs (52 atoms, 3×3×3 k-mesh): from 19 s (bands at 62 k-points) to 54 s (bands at 320 k-points) on 16 vCPUs, summing to 3.2 min.", "BoltzTraP2, band interpolation and Boltzmann transport (52 atoms, 8 bands, 417 irreducible k-points): 6 s on 4 vCPUs (AMD EPYC).", "Together these used 52 vCPU-minutes."]}}